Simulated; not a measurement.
{"formula": "KVO3", "space_group": "Pbcm", "property": "lattice thermal conductivity", "of": {"temperature_K": 300}, "method": {"name": "the phonons' Boltzmann equation by relaxation times, with three-phonon and isotope scattering, and wave-like tunnelling between branches, on forces from r²SCAN", "program": "The DFT code and phono3py 4.13, with our own scripts for the force constants", "known_error": "In our tests near 300 K, some in PBEsol, crystals that were too anharmonic for this method or had imaginary modes came out at 0.3 to 4 times the measured value."}, "notes": ["An element's sites are numbered in the order in which the structure lists them.", "Wavevectors q are in the reciprocal axes of the conventional cell.", "The remaining notes are on the crystal's structure and ground state.", "In a chromate or an alkali metal's vanadate, the gap in r²SCAN can be too wide, as four were by 15 to 23% in our tests."], "caution": "Some of these results are doubtful; see the notes after them.", "structure": {"cell": {"a": 5.189, "b": 10.683, "c": 5.653}, "sites": [["K", "4d", 0.0616, 0.1041, 0.25], ["V", "4d", 0.4761, 0.8396, 0.25], ["O", "4c", 0.4126, 0.25, 0], ["O", "4d", 0.1594, 0.851, 0.25], ["O", "4d", 0.3932, 0.4787, 0.25]], "relaxed_in": "r²SCAN", "starting_structure": "a measured one from the Crystallography Open Database"}, "values": {"conductivity_W_per_m_K": null}, "ground_state": {"method": "r²SCAN", "program": "dft", "energy_above_hull_meV_per_atom": 0, "magnetic_order": "none"}, "notes_on_the_results": {"notes": ["The conductivity isn't settled, since the fitted force constants give imaginary phonons, among them a long sound wave of 2i cm⁻¹ at q = (0, 0, 1/12) (in the Brillouin zone of Pbcm), moving the atoms mostly along a, with 36% of its kinetic energy on V, 35% on O (12% on O2 and 12% on O1) and 28% on K, which may be the fit's error or a real instability.", "With the imaginary modes simply left out, phono3py gives 1.8 W/(m K) at 300 K, as a mean over directions, with principal values from 1.1 to 2.7. That is by relaxation times and tunnelling, and without four-phonon scattering. It may be far off, and counts as no value. In our test in DFT, five real crystals with modes of up to 110i cm⁻¹ came out at 0.3 to 1.9 times their measured conductivities.", "A separate calculation of its harmonic spectrum, by frozen waves, found no imaginary mode at its own wavevectors."]}, "run_times": {"this_property": ["Drawing of randomly displaced supercells: 2 s on 4 vCPUs (AMD EPYC).", "r²SCAN single point, 28 runs: from 14 s (60 atoms, 2 k-points) to 23 s (80 atoms, 2 k-points) on 4 vCPUs (AMD EPYC), summing to 8.6 min.", "r²SCAN single point, 46 runs: from 9 s (80 atoms, 4 k-points) to 25 s (100 atoms, 6 k-points) on 16 vCPUs (AMD EPYC), summing to 10 min.", "r²SCAN DFPT permittivity and Born charges with their ground state (20 atoms, 36 k-points, further k-points of its own for the field's response): 10 s on 16 vCPUs (AMD EPYC).", "phono3py, harmonic phonons, after a fit of force constants to given forces (20 atoms, 315 q-points): 81 s on 16 vCPUs (Intel Xeon).", "phono3py, phonon Boltzmann transport by relaxation times with three-phonon scattering, after a fit of force constants to given forces (20 atoms, 315 q-points): 4.1 min on 16 vCPUs (Intel Xeon).", "Together these used 4.8 vCPU-hours."]}}